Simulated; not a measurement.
{"material": "amorphous Al₂Mg₂O₅ on monolayer MoTe₂", "family": "amorphous insulators on monolayer channels", "design": {"channel": "MoTe2", "host": "Al", "guest": "Mg", "share": 0.5, "nitrogen": 0}, "what": "one periodic stack of amorphous Al₂Mg₂O₅ and monolayer MoTe₂, with two interfaces", "formula": "Al38Mg38Mo12H8O99Te24", "method": "A stack is periodic, with one perfect trigonal prismatic sheet of 12 formula units between the two faces of a film of the insulator. The film was melted and quenched alone by the learned potential PET-MAD, with every mass set to 25 u, and four hydrogens on each face, which extra anions balance (two H₂O in an oxide). Restraints kept it within 21 Å, the anions apart, and each hydrogen on an anion near its face. That potential, with D3's dispersion, laid the sheet on the film and set the stack's height. Then r²SCAN+rVV10 relaxed its atoms for up to about eight steps at Γ, and r²SCAN at one other k-point lined up the sheet and the film's middle by the potentials at their atoms. The insulator's edges are medians over 6 cells of the glass alone, which PET-MAD quenched and r²SCAN relaxed. They are from PBE0 with 1/ε∞ of exact exchange, in one snapshot of PET-MAD's zero-point and 300 K vibrations. The sheet is cut from the 2H crystal, as r²SCAN+rVV10 relaxes that. Its edges are the free sheet's in HSE06, each moved as spin–orbit coupling moves r²SCAN's. The code is our DFT code, but for the crystal, the spin–orbit shifts and the glass's ε∞, which are VASP's.", "check_against_measurements": {"summary": "This method failed its check, against 20 barriers for holes by photoemission on MoS₂ and WS₂ of one or more layers. A change of insulator was 1.31 eV off (root mean square), where 0.5 was allowed and predicting no change gives 1.28. The values were 1.0 eV off, and the worst, one each of TiO₂ and ZnO, 2.5 eV. Three changes of channel on silica were 0.95 eV off, against 0.57. Six conduction edges by internal photoemission were from 0.4 eV too low to 1.4 eV too high. These figures are from before hydrogen was tethered to the anions in the melt. The channel's gap, which the barrier for electrons subtracts, is unchecked, as are the density, the permittivity and the bonds.", "properties": {}}, "caveats": ["The barriers rest on the dipoles of the film's faces, which the potential and the assumed amount of hydrogen set, and the standard errors leave that out. The potential feels no long-range field, and nothing keeps a film unpolarised. So a stack's barriers are for the film's middle, between faces whose own can differ by 2 eV. An insulator that is grown on a sheet may meet it quite differently, and its screening of the sheet's gap isn't included.", "A stack has a gap if r²SCAN gives it over 0.3 eV at its one k-point. The others are averaged in, and the mean is unsound if they are the majority.", "By our own rule, a cell is partly crystallised if its cations' strongest Bragg peak is over half a perfect crystal's. Glassy ones have 0.15 to 0.4 of it, and some lie between.", "The hybrid's gaps of these glasses can miss those of real films by about 2 eV either way. Silica's is 9.9 eV against a measured 8.9 (Afanas'ev and Stesmans, 2000).", "The quick quench leaves defects in some films, such as molecules of water, or silicon with under four anions."], "this_stack": {"electron_barrier_ev": 2.721, "hole_barrier_ev": 2.497, "r2scan_gap_at_one_k_point_ev": 1.481}, "mean_of_all_stacks": {"electron_barrier_ev": 2.152, "hole_barrier_ev": 3.067, "percent_with_a_gap": 100.0}, "partly_crystallised": false, "strongest_bragg_peak_of_the_cations": 0.148, "closest_pair_across_without_hydrogen": {"atoms": "Te–Mg", "angstrom": 2.99}, "hydrogens_on_no_anion": 0, "oxygens_with_two_or_more_hydrogens": 0, "quench_ps": 15.0, "structure_from_learned_potential": {"lattice_angstrom": [[12.271, 0.0, 0.0], [-6.135, 10.627, 0.0], [0.0, 0.0, 26.875]], "sites_fractional": [["Mo", 0.1633, 0.6749, 0.0637], ["Te", 0.8283, 0.3401, 0.9955], ["Te", 0.8298, 0.3416, 0.1298], ["Mo", 0.3289, 0.0081, 0.0633], ["Te", 0.9976, 0.6759, 0.9965], ["Te", 0.9958, 0.6733, 0.1303], ["Mo", 0.1653, 0.1744, 0.0636], ["Te", 0.8308, 0.8416, 0.9977], ["Te", 0.8298, 0.8404, 0.1309], ["Mo", 0.3285, 0.5063, 0.0643], ["Te", 0.9951, 0.1733, 0.9986], ["Te", 0.9974, 0.1785, 0.1276], ["Mo", 0.4975, 0.8424, 0.0646], ["Te", 0.164, 0.5091, 0.9967], ["Te", 0.1616, 0.5077, 0.1307], ["Mo", 0.4959, 0.3409, 0.0631], ["Te", 0.1625, 0.0073, 0.9966], ["Te", 0.1636, 0.0081, 0.1308], ["Mo", 0.6638, 0.6745, 0.0642], ["Te", 0.3293, 0.3408, 0.9966], ["Te", 0.3302, 0.3399, 0.1305], ["Mo", 0.8265, 0.0059, 0.0645], ["Te", 0.4963, 0.6743, 0.9986], ["Te", 0.4963, 0.6737, 0.131], ["Mo", 0.6635, 0.1741, 0.0633], ["Te", 0.331, 0.8417, 0.9972], ["Te", 0.3291, 0.8419, 0.1305], ["Mo", 0.8306, 0.5076, 0.0626], ["Te", 0.4964, 0.174, 0.9965], ["Te", 0.4959, 0.174, 0.1296], ["Mo", 0.9972, 0.8416, 0.0641], ["Te", 0.6631, 0.5082, 0.9964], ["Te", 0.6647, 0.5061, 0.1296], ["Mo", 0.996, 0.3451, 0.0626], ["Te", 0.6627, 0.0062, 0.9967], ["Te", 0.6625, 0.0092, 0.1316], ["O", 0.1373, 0.5478, 0.5424], ["Mg", 0.4255, 0.293, 0.6167], ["O", 0.3387, 0.3811, 0.3425], ["Mg", 0.6308, 0.2121, 0.7696], ["Mg", 0.6412, 0.9168, 0.3992], ["O", 0.4435, 0.9934, 0.3028], ["O", 0.8876, 0.0945, 0.5127], ["O", 0.6429, 0.7361, 0.7255], ["Mg", 0.3999, 0.9227, 0.8099], ["O", 0.3768, 0.2671, 0.5415], ["O", 0.7181, 0.8455, 0.5397], ["O", 0.3216, 0.9611, 0.7014], ["Mg", 0.8101, 0.8642, 0.8459], ["Al", 0.7631, 0.3055, 0.3769], ["Mg", 0.7855, 0.1349, 0.4614], ["Mg", 0.4584, 0.4276, 0.5013], ["O", 0.9234, 0.3018, 0.2479], ["O", 0.9397, 0.364, 0.7379], ["O", 0.4722, 0.2279, 0.2896], ["O", 0.2594, 0.7546, 0.6254], ["O", 0.6622, 0.0526, 0.5457], ["O", 0.4533, 0.0862, 0.4884], ["Al", 0.429, 0.8367, 0.617], ["Mg", 0.7777, 0.9246, 0.7332], ["O", 0.9251, 0.835, 0.5098], ["Al", 0.4819, 0.2125, 0.5247], ["O", 0.251, 0.3558, 0.8389], ["O", 0.5562, 0.6441, 0.6207], ["Al", 0.5354, 0.6949, 0.6766], ["Mg", 0.0159, 0.2225, 0.2366], ["O", 0.096, 0.533, 0.4408], ["Mg", 0.4752, 0.7076, 0.3342], ["Mg", 0.7042, 0.3956, 0.5552], ["O", 0.8001, 0.0969, 0.7179], ["O", 0.5262, 0.9245, 0.8534], ["Al", 0.0816, 0.868, 0.5043], ["Al", 0.0232, 0.2256, 0.535], ["Mg", 0.6275, 0.69, 0.4161], ["O", 0.4581, 0.8246, 0.3803], ["O", 0.2911, 0.1035, 0.6107], ["Mg", 0.9096, 0.7215, 0.8044], ["O", 0.7422, 0.696, 0.8095], ["O", 0.2371, 0.3158, 0.7308], ["Al", 0.9924, 0.453, 0.5725], ["O", 0.7579, 0.1858, 0.8081], ["O", 0.0671, 0.2532, 0.3758], ["Al", 0.3506, 0.6491, 0.7534], ["O", 0.0341, 0.2224, 0.6725], ["Al", 0.7945, 0.3074, 0.2655], ["O", 0.3631, 0.6952, 0.28], ["O", 0.8919, 0.4456, 0.3526], ["Mg", 0.173, 0.7238, 0.4251], ["O", 0.9627, 0.5954, 0.8165], ["Al", 0.2246, 0.136, 0.5592], ["O", 0.4518, 0.6346, 0.8042], ["O", 0.985, 0.1439, 0.8729], ["O", 0.1137, 0.6366, 0.7147], ["O", 0.8558, 0.296, 0.4255], ["O", 0.8097, 0.7867, 0.4217], ["O", 0.2963, 0.3681, 0.6269], ["O", 0.1747, 0.03, 0.5104], ["O", 0.5876, 0.3615, 0.4954], ["O", 0.1217, 0.1966, 0.5724], ["Al", 0.4086, 0.7083, 0.4387], ["Mg", 0.2472, 0.7331, 0.5396], ["Al", 0.6523, 0.017, 0.812], ["O", 0.6029, 0.4283, 0.6016], ["O", 0.6489, 0.7836, 0.3512], ["Mg", 0.5284, 0.7164, 0.529], ["O", 0.115, 0.7834, 0.5485], ["Mg", 0.3407, 0.3011, 0.7888], ["O", 0.8215, 0.0327, 0.4155], ["O", 0.1854, 0.0752, 0.7146], ["O", 0.6099, 0.0465, 0.4358], ["O", 0.0529, 0.0606, 0.4271], ["Mg", 0.3593, 0.3074, 0.2826], ["Al", 0.1168, 0.9595, 0.8091], ["O", 0.3945, 0.5727, 0.7072], ["O", 0.0643, 0.8436, 0.6518], ["O", 0.1904, 0.0531, 0.3354], ["O", 0.6889, 0.3591, 0.7269], ["Mg", 0.3511, 0.0843, 0.3276], ["O", 0.4454, 0.2169, 0.7622], ["O", 0.8122, 0.5247, 0.4416], ["Mg", 0.5084, 0.7629, 0.8667], ["Al", 0.7691, 0.998, 0.5581], ["O", 0.9553, 0.9872, 0.7171], ["O", 0.167, 0.2563, 0.2756], ["Al", 0.8759, 0.209, 0.7651], ["Mg", 0.0766, 0.0616, 0.2904], ["O", 0.4928, 0.4278, 0.2394], ["O", 0.1566, 0.4698, 0.6567], ["O", 0.5734, 0.5034, 0.4142], ["O", 0.5799, 0.2189, 0.5733], ["Mg", 0.0244, 0.4064, 0.3833], ["O", 0.0508, 0.8384, 0.7573], ["O", 0.4223, 0.6004, 0.3947], ["Al", 0.7775, 0.7434, 0.5342], ["Mg", 0.1619, 0.2421, 0.4402], ["Al", 0.9598, 0.0847, 0.3814], ["Mg", 0.5044, 0.9436, 0.4987], ["Al", 0.6357, 0.5775, 0.5936], ["Mg", 0.8183, 0.8105, 0.3465], ["Al", 0.183, 0.4982, 0.4882], ["O", 0.2066, 0.5236, 0.7819], ["O", 0.618, 0.2783, 0.4057], ["O", 0.9289, 0.9885, 0.3305], ["O", 0.9851, 0.5419, 0.6246], ["O", 0.1569, 0.474, 0.3321], ["O", 0.44, 0.8077, 0.555], ["Al", 0.5607, 0.1439, 0.2858], ["Al", 0.5146, 0.1142, 0.4281], ["O", 0.5471, 0.0318, 0.7667], ["Mg", 0.98, 0.712, 0.6013], ["Mg", 0.1922, 0.6358, 0.3078], ["O", 0.8031, 0.6705, 0.5867], ["O", 0.1045, 0.3296, 0.4863], ["O", 0.0232, 0.2129, 0.7748], ["Al", 0.8935, 0.5618, 0.3113], ["O", 0.2687, 0.9691, 0.7976], ["Mg", 0.1976, 0.8067, 0.738], ["Mg", 0.1538, 0.9837, 0.4032], ["Mg", 0.9136, 0.4553, 0.4656], ["Al", 0.3752, 0.8921, 0.3564], ["O", 0.6649, 0.7862, 0.8936], ["O", 0.9892, 0.0513, 0.2277], ["Mg", 0.899, 0.696, 0.4151], ["Mg", 0.826, 0.3745, 0.6829], ["O", 0.7706, 0.2243, 0.6388], ["Al", 0.3173, 0.0717, 0.741], ["O", 0.5675, 0.7923, 0.4593], ["Mg", 0.1138, 0.384, 0.723], ["Al", 0.4135, 0.4528, 0.398], ["Al", 0.1044, 0.2102, 0.8303], ["O", 0.3494, 0.5813, 0.4885], ["O", 0.33, 0.6144, 0.8829], ["Al", 0.14, 0.6059, 0.6539], ["Al", 0.0471, 0.919, 0.7023], ["Mg", 0.6088, 0.365, 0.2442], ["Al", 0.1831, 0.3491, 0.3294], ["O", 0.5017, 0.9999, 0.6312], ["Al", 0.6319, 0.1235, 0.599], ["Mg", 0.4733, 0.9415, 0.7053], ["O", 0.0373, 0.615, 0.2752], ["O", 0.4899, 0.8065, 0.6713], ["Al", 0.2988, 0.5125, 0.8317], ["O", 0.1765, 0.1255, 0.8095], ["Al", 0.0885, 0.1521, 0.7217], ["O", 0.6469, 0.2201, 0.2322], ["O", 0.0065, 0.3162, 0.5835], ["Mg", 0.0383, 0.5307, 0.7709], ["Al", 0.8607, 0.148, 0.6572], ["O", 0.5249, 0.4639, 0.7754], ["Mg", 0.2465, 0.9365, 0.632], ["Al", 0.5529, 0.3695, 0.7327], ["Al", 0.1366, 0.3243, 0.6214], ["O", 0.6105, 0.6035, 0.527], ["O", 0.8158, 0.0236, 0.6187], ["Al", 0.3519, 0.4163, 0.6863], ["O", 0.8651, 0.4178, 0.5348], ["Al", 0.651, 0.4251, 0.4367], ["O", 0.9814, 0.8792, 0.8445], ["O", 0.7051, 0.2132, 0.3218], ["O", 0.2208, 0.7675, 0.3556], ["O", 0.3486, 0.7877, 0.7607], ["O", 0.3228, 0.7803, 0.467], ["Mg", 0.8882, 0.9433, 0.4635], ["O", 0.3793, 0.0238, 0.3909], ["O", 0.7825, 0.4493, 0.2682], ["O", 0.0818, 0.8167, 0.4401], ["O", 0.3373, 0.35, 0.4462], ["O", 0.7397, 0.9432, 0.8027], ["Al", 0.5994, 0.6319, 0.7787], ["O", 0.4666, 0.3726, 0.6838], ["O", 0.877, 0.6794, 0.3404], ["H", 0.3967, 0.7617, 0.2559], ["H", 0.4999, 0.5012, 0.2239], ["H", 0.0148, 0.5571, 0.2477], ["H", 0.9061, 0.9802, 0.225], ["H", 0.6633, 0.7141, 0.9084], ["H", 0.2817, 0.5898, 0.9134], ["H", 0.933, 0.5537, 0.848], ["H", 0.9971, 0.1495, 0.9084]]}, "structure_after_r2scan": {"lattice_angstrom": [[12.271, 0.0, 0.0], [-6.135, 10.627, 0.0], [0.0, 0.0, 26.875]], "sites_fractional": [["Mo", 0.1924, 0.7336, 0.0647], ["Te", 0.8438, 0.3985, 0.9941], ["Te", 0.8432, 0.3996, 0.1339], ["Mo", 0.3294, 0.0512, 0.0639], ["Te", 0.0117, 0.7335, 0.0026], ["Te", 0.0103, 0.7322, 0.1258], ["Mo", 0.194, 0.2321, 0.0637], ["Te", 0.8468, 0.9011, 0.9939], ["Te", 0.8415, 0.8957, 0.1323], ["Mo", 0.3281, 0.5508, 0.0638], ["Te", 0.0114, 0.2335, 0.004], ["Te", 0.0127, 0.2342, 0.1237], ["Mo", 0.5117, 0.9152, 0.064], ["Te", 0.1755, 0.567, 0.9954], ["Te", 0.1775, 0.5664, 0.1343], ["Mo", 0.5103, 0.4143, 0.0631], ["Te", 0.1776, 0.0652, 0.9939], ["Te", 0.1784, 0.0657, 0.1341], ["Mo", 0.6913, 0.7322, 0.0623], ["Te", 0.3436, 0.3993, 0.9937], ["Te", 0.3442, 0.3997, 0.1329], ["Mo", 0.829, 0.0505, 0.064], ["Te", 0.5086, 0.733, 0.0027], ["Te", 0.511, 0.7326, 0.1248], ["Mo", 0.6932, 0.2325, 0.0642], ["Te", 0.3444, 0.8995, 0.9945], ["Te", 0.3455, 0.9006, 0.1341], ["Mo", 0.8299, 0.5513, 0.0634], ["Te", 0.5109, 0.2316, 0.0025], ["Te", 0.5114, 0.2345, 0.1248], ["Mo", 0.0119, 0.9145, 0.0643], ["Te", 0.6777, 0.5649, 0.9935], ["Te", 0.6776, 0.5665, 0.1323], ["Mo", 0.0102, 0.4157, 0.0644], ["Te", 0.6782, 0.0658, 0.994], ["Te", 0.6786, 0.0665, 0.1343], ["O", 0.1335, 0.5368, 0.5418], ["Mg", 0.4236, 0.2816, 0.6167], ["O", 0.3362, 0.37, 0.3424], ["Mg", 0.6299, 0.2008, 0.7702], ["Mg", 0.6382, 0.9043, 0.3984], ["O", 0.4411, 0.9759, 0.3014], ["O", 0.8846, 0.0842, 0.5123], ["O", 0.6406, 0.7227, 0.7251], ["Mg", 0.3971, 0.9109, 0.8109], ["O", 0.3739, 0.2548, 0.5419], ["O", 0.7169, 0.8358, 0.5386], ["O", 0.3196, 0.9501, 0.7027], ["Mg", 0.8044, 0.8458, 0.8458], ["Al", 0.7601, 0.2935, 0.3762], ["Mg", 0.7835, 0.1235, 0.4599], ["Mg", 0.455, 0.4149, 0.5018], ["O", 0.9227, 0.3045, 0.2447], ["O", 0.9379, 0.3512, 0.7385], ["O", 0.4668, 0.2092, 0.2892], ["O", 0.2563, 0.742, 0.6261], ["O", 0.6582, 0.04, 0.5458], ["O", 0.45, 0.074, 0.4874], ["Al", 0.4258, 0.8238, 0.6174], ["Mg", 0.7741, 0.9109, 0.7338], ["O", 0.9227, 0.8232, 0.5087], ["Al", 0.4778, 0.1994, 0.5243], ["O", 0.2529, 0.3475, 0.8392], ["O", 0.5536, 0.6325, 0.6201], ["Al", 0.5323, 0.6817, 0.6763], ["Mg", 0.0195, 0.2287, 0.2349], ["O", 0.0934, 0.5219, 0.4405], ["Mg", 0.47, 0.6924, 0.3342], ["Mg", 0.7002, 0.3822, 0.5552], ["O", 0.7976, 0.0844, 0.7187], ["O", 0.5245, 0.9149, 0.8547], ["Al", 0.0801, 0.8585, 0.5035], ["Al", 0.0202, 0.2148, 0.5352], ["Mg", 0.6244, 0.6778, 0.4158], ["O", 0.4545, 0.8103, 0.3802], ["O", 0.287, 0.0921, 0.6113], ["Mg", 0.9086, 0.7091, 0.8051], ["O", 0.7402, 0.6823, 0.8087], ["O", 0.234, 0.3026, 0.731], ["Al", 0.9894, 0.4421, 0.5724], ["O", 0.7563, 0.1732, 0.809], ["O", 0.0643, 0.2414, 0.3747], ["Al", 0.3488, 0.6376, 0.7529], ["O", 0.0301, 0.2095, 0.6729], ["Al", 0.7898, 0.2989, 0.2651], ["O", 0.3598, 0.6824, 0.2792], ["O", 0.8874, 0.4326, 0.3507], ["Mg", 0.1704, 0.7134, 0.4248], ["O", 0.9621, 0.5833, 0.8173], ["Al", 0.2209, 0.1248, 0.5597], ["O", 0.4518, 0.6244, 0.8036], ["O", 0.9917, 0.1544, 0.8767], ["O", 0.1101, 0.6239, 0.7152], ["O", 0.8538, 0.2852, 0.4246], ["O", 0.8067, 0.7754, 0.4205], ["O", 0.2927, 0.3565, 0.6271], ["O", 0.1706, 0.0201, 0.5105], ["O", 0.5842, 0.3489, 0.495], ["O", 0.1181, 0.1854, 0.5726], ["Al", 0.4052, 0.6951, 0.439], ["Mg", 0.2443, 0.7219, 0.5395], ["Al", 0.6496, 0.0052, 0.8127], ["O", 0.6014, 0.4177, 0.6016], ["O", 0.6447, 0.7701, 0.3502], ["Mg", 0.5266, 0.7053, 0.5291], ["O", 0.1123, 0.7726, 0.5477], ["Mg", 0.3392, 0.2895, 0.7894], ["O", 0.8187, 0.0204, 0.4144], ["O", 0.1822, 0.0625, 0.7172], ["O", 0.6072, 0.0354, 0.4345], ["O", 0.0496, 0.0473, 0.425], ["Mg", 0.3527, 0.2879, 0.2844], ["Al", 0.1143, 0.9488, 0.8105], ["O", 0.3925, 0.5595, 0.7073], ["O", 0.0636, 0.8313, 0.6534], ["O", 0.1877, 0.0457, 0.3314], ["O", 0.6871, 0.3463, 0.7267], ["Mg", 0.3435, 0.0622, 0.3243], ["O", 0.4443, 0.2048, 0.763], ["O", 0.8094, 0.512, 0.4408], ["Mg", 0.5092, 0.7536, 0.8658], ["Al", 0.7667, 0.9875, 0.5579], ["O", 0.952, 0.9745, 0.7178], ["O", 0.1653, 0.25, 0.2744], ["Al", 0.8741, 0.1966, 0.7659], ["Mg", 0.0708, 0.0559, 0.2876], ["O", 0.4818, 0.4061, 0.2385], ["O", 0.1529, 0.4574, 0.6573], ["O", 0.5713, 0.4909, 0.4133], ["O", 0.5753, 0.2053, 0.5731], ["Mg", 0.0214, 0.3955, 0.3828], ["O", 0.0489, 0.8267, 0.7585], ["O", 0.4192, 0.587, 0.3952], ["Al", 0.7765, 0.734, 0.5346], ["Mg", 0.1588, 0.2282, 0.4405], ["Al", 0.9566, 0.0731, 0.38], ["Mg", 0.5016, 0.9311, 0.4978], ["Al", 0.6349, 0.5671, 0.5936], ["Mg", 0.8147, 0.7988, 0.3454], ["Al", 0.18, 0.4866, 0.4881], ["O", 0.2058, 0.5124, 0.7821], ["O", 0.6152, 0.2664, 0.405], ["O", 0.9254, 0.9773, 0.3288], ["O", 0.9824, 0.5302, 0.6248], ["O", 0.1543, 0.4639, 0.3317], ["O", 0.4368, 0.7958, 0.5552], ["Al", 0.5581, 0.1279, 0.2852], ["Al", 0.5112, 0.1025, 0.4271], ["O", 0.5446, 0.0201, 0.7674], ["Mg", 0.9793, 0.7025, 0.6014], ["Mg", 0.1885, 0.6254, 0.307], ["O", 0.8023, 0.6627, 0.5874], ["O", 0.1019, 0.318, 0.4861], ["O", 0.0208, 0.1993, 0.7758], ["Al", 0.8883, 0.5498, 0.3102], ["O", 0.2659, 0.9579, 0.7993], ["Mg", 0.1943, 0.794, 0.7379], ["Mg", 0.1464, 0.9692, 0.3992], ["Mg", 0.9107, 0.4434, 0.4656], ["Al", 0.3736, 0.8789, 0.3563], ["O", 0.6607, 0.7683, 0.8939], ["O", 0.9792, 0.0534, 0.2257], ["Mg", 0.8949, 0.6837, 0.4147], ["Mg", 0.8255, 0.3633, 0.6826], ["O", 0.7669, 0.2108, 0.6392], ["Al", 0.3151, 0.0593, 0.7427], ["O", 0.5645, 0.781, 0.4592], ["Mg", 0.1117, 0.3711, 0.7233], ["Al", 0.411, 0.4399, 0.3982], ["Al", 0.1051, 0.203, 0.8317], ["O", 0.3463, 0.5692, 0.4887], ["O", 0.333, 0.6067, 0.8825], ["Al", 0.1371, 0.5935, 0.6544], ["Al", 0.0444, 0.9068, 0.7035], ["Mg", 0.5994, 0.3465, 0.2445], ["Al", 0.1816, 0.3397, 0.3292], ["O", 0.4985, 0.9871, 0.6315], ["Al", 0.6283, 0.1108, 0.5991], ["Mg", 0.4711, 0.9302, 0.7057], ["O", 0.0317, 0.5998, 0.2741], ["O", 0.486, 0.7933, 0.6721], ["Al", 0.2999, 0.5037, 0.8317], ["O", 0.1741, 0.1145, 0.8127], ["Al", 0.0849, 0.1394, 0.7221], ["O", 0.643, 0.2068, 0.2316], ["O", 0.0037, 0.3056, 0.5835], ["Mg", 0.0374, 0.5182, 0.7715], ["Al", 0.8568, 0.1344, 0.6578], ["O", 0.5229, 0.4514, 0.7754], ["Mg", 0.2453, 0.927, 0.6332], ["Al", 0.5508, 0.3568, 0.7329], ["Al", 0.1332, 0.3128, 0.6216], ["O", 0.6107, 0.593, 0.5268], ["O", 0.8125, 0.0113, 0.6186], ["Al", 0.3489, 0.4026, 0.6864], ["O", 0.8617, 0.4061, 0.5348], ["Al", 0.648, 0.4125, 0.4365], ["O", 0.9779, 0.8667, 0.8456], ["O", 0.7032, 0.2009, 0.3209], ["O", 0.2177, 0.7579, 0.3549], ["O", 0.3457, 0.7755, 0.7614], ["O", 0.32, 0.7683, 0.4664], ["Mg", 0.8852, 0.931, 0.4626], ["O", 0.377, 0.0117, 0.3891], ["O", 0.7736, 0.4383, 0.2678], ["O", 0.0792, 0.8068, 0.439], ["O", 0.3349, 0.3362, 0.446], ["O", 0.7335, 0.9271, 0.8036], ["Al", 0.597, 0.6188, 0.7781], ["O", 0.4633, 0.3586, 0.6841], ["O", 0.8759, 0.6697, 0.3395], ["H", 0.3965, 0.7543, 0.2575], ["H", 0.4932, 0.4865, 0.2294], ["H", 0.009, 0.533, 0.2499], ["H", 0.893, 0.9875, 0.2286], ["H", 0.6543, 0.6938, 0.9086], ["H", 0.2824, 0.5901, 0.9121], ["H", 0.9273, 0.5366, 0.8475], ["H", 0.0063, 0.1778, 0.9112]]}, "definitions": "The barrier for holes is the channel's valence edge less the insulator's, and that for electrons is the insulator's conduction edge less the channel's. By our own rule, the glass's valence edge passes over one filled level for every 20 anions, which in oxides usually puts it 0.2 to 0.7 eV under the highest, and with nitrogen can put it further. Its conduction edge passes over up to as many empty levels that are spread over fewer than ten atoms.", "run_times": ["r²SCAN and HSE06 on the channel in our DFT code, 2 runs (3 to 12 atoms): 17 to 235 s each on 16 vCPUs (AMD EPYC, Intel Xeon).", "melt, quench and vibrations of the glass with PET-MAD, 6 runs (126 atoms): 1,269 to 2,663 s each on 4 vCPUs (AMD EPYC, Intel Xeon).", "r²SCAN relaxation of the glass in our DFT code, 6 runs (126 atoms): 90 to 244 s each on 16 vCPUs (AMD EPYC, Intel Xeon).", "levels of the glass in our DFT code, once with HSE06 and twice with dielectric-dependent PBE0, 6 runs (126 atoms): 185 to 324 s each on 16 vCPUs (AMD EPYC).", "melt and quench of the film with PET-MAD, 16 runs (183 atoms): 3,259 to 4,164 s each on 4 vCPUs (AMD EPYC).", "relaxation of the sheet on the film with PET-MAD and D3, 16 runs (219 atoms): 639 to 955 s each on 4 vCPUs (AMD EPYC).", "r²SCAN+rVV10 relaxation of the stack in our DFT code, 16 runs (219 atoms): 109 to 239 s each on 16 vCPUs (AMD EPYC, Intel Xeon)."]}